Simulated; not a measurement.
{"formula": "CaCo2Si2", "space_group": "I4/mmm", "property": "surface energy and work function", "of": {"face": "(0 0 1)", "termination": "half a plane of Ca, with Si at 1.32 Å beneath it as cut"}, "method": {"name": "r²SCAN on a slab", "program": "dft", "known_error": "In our r²SCAN tests, work functions were 0.2 eV too low on average and up to 0.7 (37 faces of 16 crystals), and five elements' mean surface energies within 21% of measurement; compounds' are untested."}, "notes": ["The slab has no spin, so any moment that Co would take up at the face is left out.", "The surface stress is rough: in our test on one face of a metal, it went from 0.8 to 1.9 N/m with the mesh and the thickness.", "The cut leaves half of one plane on each side, and a face that ends in a whole plane can have very different values.", "The cut breaks 26.8 Ca–Co (3.14 Å), 26.8 Ca–Si (3.04 Å) and 6.7 Si–Si (2.65 Å) bonds per nm², for the two new faces together.", "The slab is bare and stoichiometric. A learned potential (PET-OMat) chose its cut and starting positions, from which r²SCAN relaxed it. A reconstruction may have been missed, and no other thickness was tried."], "structure": {"cell": {"a": 3.865, "c": 9.891}, "sites": [["Ca", "2a", 0, 0, 0], ["Co", "4d", 0, 0.5, 0.25], ["Si", "4e", 0, 0, 0.3663]], "relaxed_in": "r²SCAN", "starting_structure": "a calculated one from the Materials Project", "slab": {"atoms": 30, "thickness_A": 14.8, "surface_cell": {"a": 5.47, "b": 5.47, "gamma": 90.0}}}, "values": {"surface_energy_J_per_m2": 1.44, "work_function_eV": 1.93, "tensile_surface_stress_averaged_over_directions_N_per_m": 0.6, "outer_atoms_move_out_from_slab_middle_A": {"Ca": -0.19}}, "ground_state": {"method": "r²SCAN", "program": "dft", "energy_above_hull_meV_per_atom": 0, "magnetic_order": "none"}, "notes_on_the_results": {"notes": ["Another cut of this face gives 1.42 J/m², as the mean of its two sides."]}, "run_times": {"this_property": ["The learned potential PET-OMat, first guess at the structure, which DFT may not use (5 atoms): 8 s on 4 vCPUs (AMD EPYC).", "The learned potential PET-OMat, screening and relaxations of candidate slabs, 3 runs (at most 112 atoms): from 32 s (1 face) to 97 s (12 faces) on 16 vCPUs, summing to 2.8 min.", "r²SCAN relaxation in a fixed cell (15 atoms, 100 k-points, cell with vacuum, 4 steps): 44 s on 4 vCPUs (Intel Xeon 6975P-C).", "r²SCAN relaxation in a fixed cell, 4 runs (cell with vacuum): from 21 s (20 atoms, 100 k-points, 5 steps) to 64 s (40 atoms, 35 k-points, 5 steps) on 16 vCPUs, summing to 2.5 min.", "r²SCAN single point, 5 runs: from 10 s (5 atoms, 14×14×14 k-mesh) to 1.8 min (10 atoms, 1,400 k-points) on 4 vCPUs, summing to 4.0 min.", "r²SCAN single point, 5 runs: from 28 s (20 atoms, 196 k-points, cell with vacuum) to 73 s (40 atoms, 70 k-points, cell with vacuum) on 16 vCPUs (AMD EPYC), summing to 3.4 min.", "Together these used 2.7 vCPU-hours.", "These runs were for 5 cuts of its faces together."]}}